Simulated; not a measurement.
{"formula": "TlFeSbF6", "space_group": "P1", "property": "magnetic ordering temperature, exchange couplings and magnons", "method": {"name": "r²SCAN+U (U = 2.5 eV on Fe) fit to collinear orders' energies, with a classical Monte Carlo", "program": "The DFT code and UppASD 6.0.2", "known_error": "On oxides and fluorides with a U it was mostly too low, and came within a quarter of the measured ordering temperature for 7 of 9 in our first test but only 1 of 11 in a second, where it gave 0.1 to 2 times the measured one, and it was far too high for a ferromagnetic iodide."}, "notes": ["These values belong to the calculated collinear order, which may well not be the real one, and another order would have others.", "The couplings are from the energies of collinear orders, with the relaxed crystal held. 20 runs were made, in cells of up to 36 atoms. The k-meshes have 18 to 36 points.", "The model leaves out anisotropy, which can hold a collinear order against a small gain.", "The Curie–Weiss temperature is much rougher than an ordering temperature, and can have the wrong sign where couplings compete.", "A coupling's neighbours are the number of such pairs that an atom of its first site has, on average.", "With the same couplings, quantum spins S would have mean-field and Curie–Weiss temperatures (S + 1)/S times as large as these classical ones.", "With a U the couplings and magnons may still be too strong. Classical spins order too low, which can hide that in the temperature.", "The values leave out spin–orbit coupling.", "The remaining notes are on the crystal's structure and ground state.", "In our tests on five chlorides and bromides, the gap in r²SCAN with a U was up to 1.5 eV too narrow. We have tested no fluoride, whose gap may be several eV too narrow.", "With spin–orbit coupling a gap in r²SCAN+U is usually too narrow, so it needn't be nearer the real one than the gap without.", "r²SCAN+U can choose the wrong magnetic order, or give one to a crystal that really has none."], "caution": "Some of these results are doubtful; see the notes after them.", "values": {"curie_temperature_K": null, "mean_field_temperature_K": null, "curie_weiss_temperature_K": -0.47, "model_keeps_the_order": false, "magnon_bandwidth_meV": null, "mean_spins_with_what_they_induce_μB": {"Fe": 4.0}, "chief_couplings": [{"pair": "Fe–Fe", "distance_Å": 5.17, "neighbours": 2, "J_meV": -0.01}, {"pair": "Fe–Fe", "distance_Å": 5.63, "neighbours": 2, "J_meV": 0.01}, {"pair": "Fe–Fe", "distance_Å": 5.95, "neighbours": 2, "J_meV": -0.01}, {"pair": "Fe–Fe", "distance_Å": 6.02, "neighbours": 2, "J_meV": -0.05}]}, "structure": {"cell": {"a": 5.167, "b": 5.627, "c": 6.018, "alpha": 61.36, "beta": 89.31, "gamma": 89.31}, "sites": [["Tl", "1a", 0, 0, 0], ["Fe", "1a", 0.5563, 0.3425, 0.3173], ["Sb", "1a", 0.4849, 0.667, 0.6459], ["F", "1a", 0.3108, 0.2876, 0.1107], ["F", "1a", 0.3688, 0.034, 0.6502], ["F", "1a", 0.4125, 0.7179, 0.2589], ["F", "1a", 0.7577, 0.4263, 0.5631], ["F", "1a", 0.7488, 0.9494, 0.444], ["F", "1a", 0.7378, 0.578, 0.9356]], "relaxed_in": "r²SCAN+U (U = 2.5 eV on Fe)", "starting_structure": "a calculated one from the Alexandria database"}, "ground_state": {"method": "r²SCAN+U", "program": "dft", "energy_above_hull_meV_per_atom": 80, "magnetic_order": "ferromagnetic", "kind_of_order_is_decided_in_this_method": false}, "notes_on_the_results": {"notes": ["They are fitted to E = −Σ J e·e over pairs of unit vectors, so a positive J favours parallel spins. There are 7 couplings, out to 7.9 Å, which take in those of longer bonds. Of the couplings, 3 are too small to tell from none, and taken as none. The fit has no separate term for 2 bonds within that reach, the shortest at 7.88 Å, so their couplings are either missing or taken in by others. The fit misses the energies by 0.01 meV per spin, where those energies span 0.14 meV per spin. One of the orders lies 0.14 meV per spin below the calculated order.", "All of one atom's couplings add up to: Fe −0.12 meV.", "Cooled in UppASD, the model ends in another collinear order, 0.14 meV per spin below this order. In that state the Fe–Fe pairs at 5.95 Å that are parallel in this order have a mean cosine of −1.00, and the Fe–Fe pairs at 6.02 Å that are parallel in this order have a mean cosine of −1.00.", "In a classical Monte Carlo (UppASD) the cooled state orders at 0.37 K, against 0.61 K in mean field. Since that state isn't the collinear order that was calculated, neither of its temperatures is given as a value.", "The remaining notes are on the crystal's structure and ground state.", "The crystal's relaxation moved far from the starting structure.", "The magnetic order is undecided, since the lowest states are too close to rank with confidence."]}, "run_times": {"this_property": ["r²SCAN+U single point, 20 runs (spin-polarised): from 10 s (18 atoms, 32 k-points) to 60 s (36 atoms, 18 k-points) on 16 vCPUs, summing to 8.0 min.", "UppASD, classical Heisenberg Monte Carlo temperature scan with the model's ground state (1 spin and 4 couplings per cell, supercells of some thousands of spins): 31 s on 16 vCPUs (AMD EPYC).", "Together these used 2.3 vCPU-hours."]}}